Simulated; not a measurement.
{"formula": "Ba2Ge5N8", "space_group": "Pmn2_1", "property": "electric field gradients and quadrupole couplings", "method": {"name": "r²SCAN", "program": "dft", "known_error": "In our tests on 74 crystals, 83 quadrupole couplings of various elements lay typically 10% from the measured ones, and within 25% four times in five, though small ones can be far off."}, "notes": ["The gradients are for atoms at rest. Vzz is the tensor's principal value of largest size. A coupling is the size of eQVzz/h, for the isotope's tabulated quadrupole moment Q (Stone, IAEA, INDC(NDS)-0833, 2021). A site's number counts its element's sites in the structure's order.", "The remaining notes are on the crystal's structure and ground state.", "The gap in r²SCAN is typically 20 to 30% too narrow, by our tests."], "structure": {"cell": {"a": 6.069, "b": 7.225, "c": 9.898}, "sites": [["Ba", "2a", 0, 0.1204, 0], ["Ba", "2a", 0, 0.1376, 0.3655], ["Ge", "2a", 0, 0.5821, 0.907], ["Ge", "2a", 0, 0.6001, 0.4687], ["Ge", "2a", 0, 0.9463, 0.6901], ["Ge", "4b", 0.2472, 0.6671, 0.1862], ["N", "2a", 0, 0.4135, 0.5964], ["N", "2a", 0, 0.5679, 0.0975], ["N", "2a", 0, 0.8162, 0.8509], ["N", "2a", 0, 0.8343, 0.5243], ["N", "4b", 0.2464, 0.9156, 0.1975], ["N", "4b", 0.2479, 0.5538, 0.358]], "relaxed_in": "r²SCAN", "starting_structure": "a guess, made by putting other elements into another crystal's structure, and relaxing or resizing it with learned potentials"}, "values": {"sites": {"Ba1": {"Vzz_1e21_V_per_m2": 12.7, "asymmetry": 0.51, "isotope": "137Ba", "quadrupole_coupling_size_MHz": 72.5, "highest_NQR_line_MHz": 37.8}, "Ba2": {"Vzz_1e21_V_per_m2": 15.7, "asymmetry": 0.74, "isotope": "137Ba", "quadrupole_coupling_size_MHz": 89.4, "highest_NQR_line_MHz": 48.7}, "Ge1": {"Vzz_1e21_V_per_m2": -9.27, "asymmetry": 0.34, "isotope": "73Ge", "quadrupole_coupling_size_MHz": 43.9, "highest_NQR_line_MHz": 7.25}, "Ge2": {"Vzz_1e21_V_per_m2": -9.51, "asymmetry": 0.05, "isotope": "73Ge", "quadrupole_coupling_size_MHz": 45.1, "highest_NQR_line_MHz": 7.51}, "Ge3": {"Vzz_1e21_V_per_m2": 1.56, "asymmetry": 0.59, "isotope": "73Ge", "quadrupole_coupling_size_MHz": 7.41, "highest_NQR_line_MHz": 1.2}, "Ge4": {"Vzz_1e21_V_per_m2": -8.0, "asymmetry": 0.19, "isotope": "73Ge", "quadrupole_coupling_size_MHz": 37.9, "highest_NQR_line_MHz": 6.3}, "N1": {"Vzz_1e21_V_per_m2": -6.68, "asymmetry": 0.12, "Vzz_axis": "at 83° to its shortest bond (to Ge)", "isotope": "14N", "quadrupole_coupling_size_MHz": 3.3, "highest_NQR_line_MHz": 2.58}, "N2": {"Vzz_1e21_V_per_m2": -5.59, "asymmetry": 0.14, "Vzz_axis": "at 76° to its shortest bond (to Ge)", "isotope": "14N", "quadrupole_coupling_size_MHz": 2.76, "highest_NQR_line_MHz": 2.17}, "N3": {"Vzz_1e21_V_per_m2": 5.31, "asymmetry": 0.41, "Vzz_axis": "at 22° to its shortest bond (to Ge)", "isotope": "14N", "quadrupole_coupling_size_MHz": 2.62, "highest_NQR_line_MHz": 2.24}, "N4": {"Vzz_1e21_V_per_m2": 4.98, "asymmetry": 0.51, "Vzz_axis": "at 23° to its shortest bond (to Ge)", "isotope": "14N", "quadrupole_coupling_size_MHz": 2.46, "highest_NQR_line_MHz": 2.16}, "N5": {"Vzz_1e21_V_per_m2": 5.2, "asymmetry": 0.37, "Vzz_axis": "at 20° to its shortest bond (to Ge)", "isotope": "14N", "quadrupole_coupling_size_MHz": 2.57, "highest_NQR_line_MHz": 2.16}, "N6": {"Vzz_1e21_V_per_m2": -6.97, "asymmetry": 0.16, "Vzz_axis": "at 90° to its shortest bond (to Ge)", "isotope": "14N", "quadrupole_coupling_size_MHz": 3.44, "highest_NQR_line_MHz": 2.72}}}, "ground_state": {"method": "r²SCAN", "program": "dft", "energy_above_hull_meV_per_atom": 0, "magnetic_order": "none"}, "notes_on_the_results": {"notes": ["By Löwdin's projections, N1's p orbital along the axis of Vzz holds 1.69 electrons, and the two across it 1.38 each on average; N2's p orbital along the axis of Vzz holds 1.65 electrons, and the two across it 1.37 each on average; N6's p orbital along the axis of Vzz holds 1.68 electrons, and the two across it 1.37 each on average. These counts move charge from anions to cations, so they compare only between sites with like neighbours, and to about 0.03 electron. In our tests such counts followed large changes of a gradient, but not always those of about 10%."]}, "run_times": {"this_property": ["r²SCAN single point with electric field gradients (30 atoms, 90 k-points): 23 s on 16 vCPUs (AMD EPYC).", "r²SCAN single point (30 atoms, 90 k-points): 43 s on 16 vCPUs (AMD EPYC).", "Together these used 18 vCPU-minutes."]}}